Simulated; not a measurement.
{"formula": "MgZnGa", "space_group": "Amm2", "property": "optical response and colour of a metal", "method": {"name": "r²SCAN", "program": "dft", "known_error": "In our tests on 21 metals, its reflectance near 633 nm missed the measured one by 4 percentage points in the median, but by 19 to 28 in copper, TiN and AuAl₂, and in an earlier test by 38 in VN."}, "notes": ["The spectrum is that of independent particles, without local fields or spin–orbit coupling. The free electrons' damping isn't calculated, but taken as 0.1 eV. The transitions between bands are smeared by 0.1 eV, and their lifetimes, which would smooth peaks and dips, are left out.", "A reflectance is a flat surface's at normal incidence, and the colour is that of its mirror reflection in daylight. They and ε are means over polarisations. The film is free-standing and has that mean ε, and the sunlight is AM1.5G. The sphere is far smaller than the wavelength, and a value for a range is a mean over photon energy. The dip is the lowest clear local minimum from 390 to 750 nm, and its place is only rough.", "The lowest plasmon is taken as the first energy at which ε₁ rises through zero with an ε₂ under 2, or under 5 if that zero is sharp. The strongest peak of energy loss can lie far higher. Over 8 eV ε₁ often grazes zero, so the plasmon can be many eV wide, and another zero could have counted. Its energy hasn't been tested against measurement."], "structure": {"cell": {"a": 4.09, "b": 11.479, "c": 6.685}, "sites": [["Mg", "2a", 0, 0, 0], ["Mg", "4d", 0, 0.2126, 0.3629], ["Zn", "2b", 0.5, 0, 0.3336], ["Zn", "4e", 0.5, 0.1213, 0.699], ["Ga", "2a", 0, 0, 0.576], ["Ga", "4e", 0.5, 0.1666, 0.0762]], "relaxed_in": "r²SCAN", "starting_structure": "a calculated one from the Alexandria database"}, "values": {"unscreened_plasma_energy_of_free_electrons_eV": 6.81, "least_unscreened_plasma_energy_over_polarisations_eV": 6.43, "polarisation_of_plasmon_and_onset": "along a", "lowest_plasmon_eV": 12.98, "interband_onset_eV": null, "reflectance_percent": {"450 nm": 73, "550 nm": 67, "633 nm": 65, "650 nm": 68}, "permittivity_at_633_nm": {"ε1": -11, "ε2": 25}, "dip_in_reflectance": {"wavelength_nm": 610, "reflectance_percent": 64}, "interband_ε2": {"0.5 eV": 126, "0.75 eV": 58, "1 eV": 25, "1.25 eV": 26, "1.5 eV": 36, "2 eV": 25, "3 eV": 15, "5 eV": 2.9}, "plasmonic_quality_−ε1/ε2_at_633_nm": 0.46, "colour_CIELAB": {"L*": 86, "a*": -1, "b*": -5, "C*": 5}, "sunlight_absorbed_by_an_opaque_piece_percent": 25, "daylight_through_a_10_nm_film_percent": 14, "width_of_hyperbolic_range_eV": 0.0, "absorption_of_a_small_sphere_in_water_um2_per_um3": {"400 to 700 nm": 8.9, "700 to 1350 nm": 3.2}, "mean_interband_ε2_from_800_to_2500_nm": 45}, "ground_state": {"method": "r²SCAN", "program": "dft", "energy_above_hull_meV_per_atom": 45, "magnetic_order": "none"}, "notes_on_the_results": {"notes": ["The free electrons' plasma energy is 6.81 eV (7.5 along a, 6.4 along b and 6.5 along c). The plasmon is given for light polarised along a, where the crystal conducts best. That polarisation's ε₁ first rises through zero at 2.07 eV, but with an ε₂ of 17 that is too damped to count as a plasmon. The lowest zero that is sharp, or has little loss, is the plasmon at 12.98 eV.", "Up to 8 eV, the mean ε₂ of the transitions between bands has a local peak of 36 at 1.5 eV. For light polarised along a, the ε₂ of the transitions between bands is already over 1 at 0.3 eV, the lowest energy that is looked at, so no onset is given. A clear window, in which it stays under 1 just above the plasmon, is looked for only where the plasmon lies under 5 eV.", "At 633 nm, by axis, ε is −5.0 + 14i along a, −14 + 30i along b and −15 + 31i along c. Depending on the polarisation, it reflects 56% along a, 69% along b and 70% along c, a contrast of 14 points.", "Between 0.5 and 5 eV, a small sphere of it in water absorbs with its most prominent peak at 1.97 eV, where its cross-section for each volume is 9.1 μm² per μm³ and ε is −4.4 + 14i for the polarisation that absorbs most. By 5 eV that cross-section has risen further, to 74. The sphere's plasmon needs ε₁ near −3.5 and a small ε₂.", "From 2.08 eV to 2.41 eV, ε₁ is negative for one polarisation and positive for another. But to count as hyperbolic it has to be larger in size than ε₂ in both, and no such range is 0.05 eV wide. Within that stretch it comes nearest at 2.28 eV, where ε is 3.8 + 25i along a, −19 + 28i along b and −20 + 28i along c.", "The remaining notes are on the crystal's structure and ground state.", "The crystal's structure is within 0.1 Å of space group P-62m.", "Another structure of this formula, one from Alexandria in space group C2/m, lies 5 meV per atom below the crystal."]}, "run_times": {"this_property": ["r²SCAN single point with independent-particle optics (9 atoms, 384 k-points, 192-point k-mesh for the optics, 101 bands, k·p interpolation between the k-points): 2.2 min on 4 vCPUs (Intel Xeon)."]}}